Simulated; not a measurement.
{"formula": "Tl5AtF8", "space_group": "I-4", "property": "spin–orbit splittings at the band edges", "method": {"name": "r²SCAN with spin–orbit coupling", "program": "dft", "known_error": "In our tests on 11 semiconductors with no atom heavier than tellurium, r²SCAN's split-off energies were typically 5% under the measured ones (in Carrier and Wei, arXiv:cond-mat/0403409), while its gaps are usually too narrow, and its spin splittings have had only one test against measurement (Sakano et al., arXiv:1205.3005)."}, "notes": ["The bands, and so the gap, were made self-consistent with spin–orbit coupling, with no atom moved.", "Coordinates of k are in the reciprocal axes of the conventional cell.", "The remaining notes are on the crystal's structure and ground state.", "Nearly all the compounds of At from which the hull is built are copies of like elements' compounds, so a missing competing phase is likelier than usual.", "Spin–orbit coupling, left out unless a result names it, is strong in At. In our r²SCAN tests it raised four astatides' formation energies by 0.2 eV per At atom, lowered KAtF₄'s by as much, and narrowed the astatides' gaps by up to 0.9 eV.", "Without spin–orbit coupling, the gap in r²SCAN of a halide of Tl or Pb is typically about 10% too narrow.", "With spin–orbit coupling a gap in r²SCAN is usually too narrow, so it needn't be nearer the real one than the gap without."], "values": {"r²SCAN_gap_without_the_coupling_eV": 2.82, "r²SCAN_gap_with_the_coupling_eV": 2.56, "valence_top_at": "near k = (0.02, 0.02, 0)", "conduction_bottom_at": "near k = (0.24, 0.39, 0)", "valence_spin_splitting_meV": 3, "valence_spin_splitting_coefficient_α_eV_Å": 0.06, "conduction_spin_splitting_meV": 160}, "structure": {"cell": {"a": 7.87, "c": 9.7}, "sites": [["Tl", "2a", 0, 0, 0], ["Tl", "8g", 0.0595, 0.2546, 0.619], ["At", "2c", 0, 0.5, 0.25], ["F", "8g", 0.0466, 0.3098, 0.8693], ["F", "8g", 0.0727, 0.2413, 0.2467]], "relaxed_in": "r²SCAN", "starting_structure": "a guess, made by putting other elements into another crystal's structure, with its cell estimated from like compounds, by learned potentials and a fit to DFT's volumes"}, "ground_state": {"method": "r²SCAN", "program": "dft", "energy_above_hull_meV_per_atom": 26, "magnetic_order": "none"}, "notes_on_the_results": {"notes": ["Without the coupling, neither edge is a threefold level that lies clear of the other bands, so no split-off energy is given.", "Spins at the valence edge: the band's two branches lie 2.9 meV apart. The edge lies 0.023 Å⁻¹ from Γ, where time reversal makes them meet, and under 1 meV higher than the band there. Near Γ they part by 2αk, with a linear coefficient α of 0.06 eV Å across [0 0 1] and next to nothing along it. The spins turn the opposite way to k as k goes round the point, in Dresselhaus's pattern. Their component along any one axis makes up at most 50% of their squared length, with each direction of k weighted by its splitting squared. Rashba's pattern makes up 0% of the spins' squared length, with the same weights.", "Spins at the conduction edge: the band's two branches lie 163 meV apart. The edge is a valley away from the k-points at which time reversal makes them meet, so it has no linear coefficient. Of such points the band comes nearest to the edge at the zone-boundary point k = (0.5, 0.5, 0), 57 meV higher, near which its branches part by 2αk, with α of 0.45 eV Å along [2 1 0], 0.30 along [0 0 1], and 0.12 at right angles to both."]}, "run_times": {"this_property": ["r²SCAN+SOC single point with band energies (14 atoms, 3×3×3 k-mesh, with a search for the band edges over many further k-points): 4.2 min on 16 vCPUs (Intel Xeon)."]}}